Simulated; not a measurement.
{"property": "capture of carriers at a defect's level", "host": "silicon", "formula": "Si", "space_group": "Fd-3m", "defect": "As on a site of Si next to an interstitial Si", "symbol": "As_Si–Si_i", "level": "(+3/+2)", "series": ["Capture at the levels of As_Si–Si_i in silicon", "Capture at the (+3/+2) level of As_Si in silicon, alone and with a neighbouring defect", "Capture at the (+3/+2) level of Si_i in silicon, alone and with a neighbouring defect"], "method": "Every value is calculated by DFT, and not measured, in our plane-wave PAW DFT code. Each is under its method's name: the screened hybrid HSE06; DD-r²SCAN, which is r²SCAN with a share of 1/ε∞ = 0.089 of unscreened exact exchange; the middle-range hybrid HISS; or plain r²SCAN, whose gap is too narrow. The cell has 216 sites, on r²SCAN's lattice, with a shifted 2×2×2 k-mesh and smooth cutoffs centred on 300 eV (HSE06 and HISS) and 390 eV (DD-r²SCAN and r²SCAN). Each charge's start came from a search of many sites, shapes and spins in r²SCAN and HSE06, on an earlier build. HSE06 relaxed those starts. To find two states that a downhill path joins, one charge's structure is then given the other charge and relaxed. Each method relaxed both states at those spins, and followed each along the line through the minima, with closed shells kept unpolarised. Lower electronic states were searched for at both minima's structures, and not at the other points. The points take a looser SCF tolerance than the default, which moved a test's energy by under 0.2 meV. Where the carrier leaves its orbital on the defect, the difference of the two curves is extended as a straight line. Levels have Kumagai and Oba's correction (Phys. Rev. B 89, 195205), and count from that method's own band edges. Cross-sections follow Alkauskas, Yan and Van de Walle (Phys. Rev. B 90, 075202), on each method's anharmonic curves. All take HSE06's electron–phonon coupling with the bands within 26 meV of the edge, uncorrected for the cell's charge, and a point charge's Sommerfeld factor at HSE06's harmonic mean mass. That analysis is by our own code. There is no spin–orbit coupling, dispersion term, vibrational entropy or narrowing of the gap by vibrations.", "lab_check": {"result": "This kind missed most of the marks that were set before it was compared with measurements. Only its levels passed. The figures are HSE06's, mostly for Si, Ge and GaN, and no gate oxide or silicon nitride was checked.", "levels": "Passed in HSE06 and DD-r²SCAN, and missed in the other two. 55 of 57 were found, and missed by 0.13 eV on average (10% of the gap), and by up to 0.67. DD-r²SCAN's missed by 0.13, HISS's by 0.18 and r²SCAN's by 0.28. Differences within a host missed by 0.14 eV, which is 90% of their mean size, though those over 0.2 eV had the right sign in 93% of pairs. The only three in oxides (Ga₂O₃ and ZnO) were all about 0.4 eV too shallow (34 to 71% of their depth). HSE06's gaps of GaN and AlN are 8% too narrow, and the other hybrids' 5 to 16% too wide. Oxides' gaps may be further off.", "relaxation_energies": "Missed. 20 were too large by 0.17 eV on average (53% of the measured mean), as an offset and not a factor, and the other hybrids' were larger still. In GaN about 0.07 eV of that comes from how the measured ones are defined. Changes within a host were good to 28%, and those over 0.1 eV had the right sign in 96% of pairs. Ten phonon energies were 37% too low, largely as they leave out the ions beyond the cell.", "light": "Missed. All 16 energies were too low, by 0.45 eV on average (17%; DD-r²SCAN's missed by 12% and HISS's by 11%) and by up to 1.3 in ZnO, though changes over 0.2 eV within a host all had the right sign. Ten widths in GaN were within 11% on average, but their order was unreliable.", "cross_sections": "Missed badly. 30 of 44 got a value. The 16 that release under three times their relaxation energy were off by a median factor of 10, and by up to 10⁵. The other 14 were off by a median factor of about 6,000, and by up to 10¹⁰ or more, nearly all too low, as were all 7 at attractive centres.", "barriers": "Missed. The cross-sections' own had a value for only 11, which missed by 0.02 eV on average, or as much as their size. Of the 16 classical barriers on the curves, 8 were under 0.1 eV, and the rest were 0.12 to 2.3 eV. So a high barrier or a small cross-section here doesn't show that the real capture is slow."}, "known_error": "A random sample, of 69 levels of 25 defects, was repeated in HSE06 in a cell about twice as large, at one k-point. In gaps over 2 eV the levels moved by 0.3% of the gap on average, the relaxation energies by 1.5% of their mean and the barriers by 5% of theirs. In narrower gaps those were 1.3%, 7% and 27%, the last mostly in a few cases. Cross-sections typically moved under twofold, but at worst by over 10⁵ (in Ge). By the later, fuller set of those repeats, about one in nine distances between the minima, and one in seven Huang–Rhys factors, moved by 10% or more. Searching 26 crossings in all coordinates changed their barriers by about 20% of their mean, and lowered 5 by over 0.1 eV. In a small cell, VASP's HSE06 repeated 172 sums of the two relaxation energies to 0.3% of their mean in the wider gaps, and to 0.5% in the narrower. In one more it ended in another electronic state, and was 55% higher. A barrier that rests on an extended curve is rough. Searching 61 defects again, with three times the random moves, found a lower state at 7 of their 183 stable charges (4%).", "definitions": "Q is the mass-weighted distance along the straight line from the higher charge's minimum (x = 0) to the lower's (x = 1). A charge's relaxation energy is its energy at the other's structure above its own minimum. Its phonon energy is from the cell's curvature along Q about that minimum, and its Huang–Rhys factor counts the phonons in its relaxation. A barrier on the curves is the least classical energy at which the two states meet, with the carrier at its band's edge. Tunnelling or a crossing off the line can make a real activation energy far lower, and a repulsive centre's field adds to it. Marcus's is (released − λ)²/4λ, for the mean relaxation energy λ, where the two are within twofold. A capture is inverted if it releases more than the final charge's relaxation energy. Light's energies are vertical ones, between the level and that band's edge. They're given where they lie in the gap and both charges keep the carrier on the defect, and don't show that it glows. A width is at half height, for a Gaussian. It takes one vibration along the line for all those in the cell, and so is narrower than they would give wherever soft and stiff ones both take part. A cross-section is for direct capture by many phonons alone, into one final structure, and is the coefficient over √(3kT/m), with the density-of-states mass. It leaves out capture through excited or hydrogen-like states, other vibrations, Auger capture and light, so a real one can be far larger. The carrier is taken to be in its band, though many oxides trap holes by themselves. A host's atom between the sites, with an empty site beside it, has sometimes just swung aside by about 1 Å, with its bonds whole. A small v is a vacancy.", "notes_with_values_in_HSE06_unless_they_name_another_method": ["Some of these results are doubtful; see the notes after them."], "band_gap_eV": {"HSE06": 1.14, "DD-r²SCAN": 1.15, "HISS": 1.42, "r²SCAN": 0.77}, "level_above_valence_band_eV": {"HSE06": 0.25, "DD-r²SCAN": 0.16, "HISS": 0.38, "r²SCAN": -0.02}, "distance_between_the_minima_u½Å": {"HSE06": 2.64, "DD-r²SCAN": 2.78, "HISS": 2.82, "r²SCAN": 2.7}, "longest_move_of_an_atom_Å": {"HSE06": 0.44, "DD-r²SCAN": 0.47, "HISS": 0.48, "r²SCAN": 0.46}, "states": [{"charge": 3, "net_spin_μB": 0, "structure_in_HSE06": "One Si lies between the sites, with 9 Si at 2.41 to 2.80 Å and 1 As at 2.99 Å. One As lies on a 4-fold site of Si, with 5 Si at 2.42 to 2.99 Å. Those two atoms are 2.99 Å apart.", "relaxation_energy_eV": {"HSE06": 0.33, "DD-r²SCAN": 0.36, "HISS": 0.39, "r²SCAN": 0.33}, "phonon_energy_meV": {"HSE06": 20, "DD-r²SCAN": 21, "HISS": 20, "r²SCAN": 20}, "Huang_Rhys_factor": {"HSE06": 17.0, "DD-r²SCAN": 18.0, "HISS": 19.0, "r²SCAN": 16.0}}, {"charge": 2, "net_spin_μB": 1, "structure_in_HSE06": "One Si lies between the sites, with 7 Si at 2.40 to 2.85 Å. One As lies on a 4-fold site of Si, with 4 Si at 2.41 to 2.44 Å. Those two atoms are 3.19 Å apart.", "relaxation_energy_eV": {"HSE06": 0.23, "DD-r²SCAN": 0.26, "HISS": 0.28, "r²SCAN": 0.21}, "phonon_energy_meV": {"HSE06": 21, "DD-r²SCAN": 21, "HISS": 22, "r²SCAN": 20}, "Huang_Rhys_factor": {"HSE06": 11.0, "DD-r²SCAN": 12.0, "HISS": 13.0, "r²SCAN": 10.0}}], "electron_capture": {"reaction": "As_Si–Si_i(+3) + e⁻ → As_Si–Si_i(+2)", "centre": "attractive", "energy_released_eV": {"HSE06": 0.89, "DD-r²SCAN": 0.98, "HISS": 1.04, "r²SCAN": 0.79}, "barrier_rests_on_an_extended_curve_in": "HSE06, DD-r²SCAN and r²SCAN", "barrier_on_the_curves_eV": {"HSE06": "0.7 to 2.0, by where the extension begins", "DD-r²SCAN": "0.5 to over 2.5, by where the extension begins", "HISS": "not found, as the level stops moving", "r²SCAN": "0.4 to over 2.5, by where the extension begins"}, "Marcus's_barrier_eV": {"HSE06": 0.32, "DD-r²SCAN": 0.36, "HISS": 0.37, "r²SCAN": 0.25}, "emitted_light_eV": {"HSE06": 0.65, "DD-r²SCAN": 0.72, "HISS": 0.75, "r²SCAN": 0.59}, "its_width_at_0_K_eV": {"HSE06": 0.1}, "no_cross_section": "The curves give none."}, "hole_capture": {"reaction": "As_Si–Si_i(+2) + h⁺ → As_Si–Si_i(+3)", "centre": "repulsive", "energy_released_eV": {"HSE06": 0.25, "DD-r²SCAN": 0.16, "HISS": 0.38, "r²SCAN": -0.02}, "barrier_on_the_curves_eV": {"HSE06": 0.01, "DD-r²SCAN": 0.03, "HISS": 0.0, "r²SCAN": 0.09}, "Marcus's_barrier_eV": {"HSE06": 0.0, "DD-r²SCAN": 0.02, "HISS": 0.0, "r²SCAN": 0.08}, "absorbed_light_that_frees_the_carrier_eV": {"HSE06": 0.49, "DD-r²SCAN": 0.42, "HISS": 0.66, "r²SCAN": 0.19}, "no_cross_section": "No usable electron–phonon coupling was obtained."}, "agreement_between_methods": {"the_level_lies": {"in the gap's lower half": "HSE06, DD-r²SCAN and HISS", "outside the gap": "r²SCAN"}, "the_electron's_capture_is": {"inverted": "HSE06, DD-r²SCAN, HISS and r²SCAN"}, "the_hole's_capture_is": {"not inverted": "HSE06, DD-r²SCAN, HISS and r²SCAN"}, "range_of_λ_among_the_hybrids_as_percent_of_its_mean": 17}, "atoms_in_HSE06": {"orbital_that_takes_the_carrier": "By Löwdin's projections at x = 0.5 and one k-point, which can make like atoms differ, it has 28% on Si1 (mostly p), and 8% on the half of the atoms that is furthest from the defect.", "bonds_and_near_distances_that_change_most_Å_from_+3_to_+2": ["Si6–Si1 2.550 → 2.850", "Si11–Si1 2.794 → 2.529", "Si9–Si1 2.793 → 2.529", "Si8–Si1 2.608 → 2.471", "Si7–Si1 2.548 → 2.423", "Si2–Si10 2.431 → 2.376"], "columns": "atom | place at x = 0, in Å from the defect's middle | move to x = 1, in Å | moments at x = 0 and 1, in μB", "nearest_atoms": ["As1 | 0.00 0.00 1.50 | 0.00 -0.01 0.01 | 0.00 0.03", "Si1 | 0.00 0.00 -1.50 | -0.29 -0.29 -0.17 | 0.00 0.22", "Si2 | 1.46 -1.46 -2.74 | 0.06 0.02 0.00 | 0.00 0.06", "Si3 | -1.46 1.46 -2.74 | 0.02 0.06 0.00 | 0.00 0.06", "Si4 | -1.42 1.42 2.86 | 0.01 0.00 0.00 | 0.00 0.01", "Si5 | 1.42 -1.42 2.86 | 0.00 0.01 0.00 | 0.00 0.01", "Si6 | 1.42 1.42 0.07 | -0.07 -0.07 -0.08 | 0.00 0.01", "Si7 | -1.42 -1.42 0.07 | -0.01 -0.01 0.07 | 0.00 0.05", "Si8 | 0.00 0.00 -4.10 | 0.00 0.00 0.01 | 0.00 0.04", "Si9 | 0.01 -2.79 -1.31 | 0.00 0.01 -0.01 | 0.00 0.04", "Si10 | 2.79 -0.01 -1.31 | 0.00 -0.01 -0.01 | 0.00 0.02", "Si11 | -2.79 0.01 -1.31 | 0.01 0.00 -0.01 | 0.00 0.04", "Si12 | -0.01 2.79 -1.31 | -0.01 0.00 -0.01 | 0.00 0.02", "Si13 | 2.77 2.77 1.48 | -0.06 -0.06 -0.05 | 0.00 0.01"]}, "curves_in_HSE06": {"columns": "x | Q in u½Å | the cell's energy in eV above its own minimum, of As_Si–Si_i(+3) | of As_Si–Si_i(+2). Brackets mark a point that the curve leaves out, as one charge's electrons are changing their state there or before it, and a dash one that wasn't obtained.", "points": ["-2.09 | -5.53 | 2.657 | –", "-1.68 | -4.43 | 1.465 | –", "-1.23 | -3.24 | 0.670 | –", "-0.65 | -1.72 | 0.160 | (0.214)", "0.00 | 0.00 | 0.000 | 0.235", "0.25 | 0.66 | 0.021 | 0.149", "0.50 | 1.32 | 0.083 | 0.074", "0.75 | 1.98 | 0.187 | 0.020", "1.00 | 2.64 | 0.334 | 0.000", "1.67 | 4.41 | 0.955 | 0.190", "2.17 | 5.72 | (1.581) | 0.616", "2.73 | 7.22 | – | (0.964)", "3.42 | 9.02 | – | (1.610)"]}, "host_crystal": {"primitive_cell_Å": ["0.0000 2.7221 -2.7221", "-2.7221 -2.7221 0.0000", "0.0000 2.7221 2.7221"], "supercell_matrix": [[-3, -6, -3], [-3, 0, 3], [-3, 0, -3]], "nearest_image_Å": 16.3, "means_over_directions_in_HSE06": {"optical_permittivity": 11.22, "static_permittivity": 11.2}, "masses_of_one_band_and_valley_in_HSE06": {"electron": {"density_of_states": 0.32, "harmonic_mean": 0.26}, "hole": {"density_of_states": 0.57, "harmonic_mean": 0.22}}}, "notes_on_the_results": {"notes_with_values_in_HSE06_unless_they_name_another_method": ["As_Si–Si_i(+2) is never the lowest charge (a negative U), by at least 0.11 eV: +3 and +1 are equal at 0.14 eV from the valence band's edge.", "In the search for starts this pair at +3 and +2 lay above its separated parts at every Fermi level, so there it isn't bound, and would last only while they can't move.", "In DD-r²SCAN and r²SCAN the range of the electron's barrier includes an extension from a point at which two orbitals seem to mix, which tends to be too high.", "In DD-r²SCAN, HISS and r²SCAN the carrier changes its orbital on the defect between the minima. The curves keep to one orbital, so barriers beyond that change are less sure.", "In HISS the level stops moving along the line before it reaches the conduction band. An excited state, which an extended curve may follow, or other motions could still take it there, so this doesn't show that electrons are captured slowly.", "In r²SCAN the level lies outside the gap, so one of the two charges would give up its carrier to a band."]}, "run_times": ["HSE06 relaxation and search for lower electronic states in our DFT code, 3 runs (217 atoms): 34 to 45 s each on one H100.", "HSE06 in our DFT code: both charges' relaxations, the points of both curves, and the searches for lower electronic states (217 atoms): 271 s on one H100.", "HSE06 relaxation of the perfect supercell, and band edges in the primitive cell, in our DFT code (216 atoms): 23 s on one H200.", "HSE06 electron–phonon couplings with the band edges in our DFT code (217 atoms): 222 s on one H100.", "DD-r²SCAN in our DFT code: both charges' relaxations, the points of both curves, and the searches for lower electronic states (217 atoms): 528 s on one H100.", "DD-r²SCAN relaxation of the perfect supercell, and band edges in the primitive cell, in our DFT code (216 atoms): 20 s on one H200.", "HISS in our DFT code: both charges' relaxations, the points of both curves, and the searches for lower electronic states (217 atoms): 371 s on one H100.", "HISS relaxation of the perfect supercell, and band edges in the primitive cell, in our DFT code (216 atoms): 29 s on one H100.", "r²SCAN in our DFT code: both charges' relaxations, the points of both curves, and the searches for lower electronic states (217 atoms): 2,935 s on 32 vCPUs (AMD EPYC 9755).", "r²SCAN relaxation of the perfect supercell, and band edges in the primitive cell, in our DFT code (216 atoms): 44 s on 32 vCPUs (AMD EPYC)."]}